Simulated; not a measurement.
{"formula": "Cs2Sn(IO3)6", "space_group": "R-3", "property": "band gap", "method": {"name": "HSE06, without phonons or spin–orbit coupling, but for the values that name the coupling", "program": "dft"}, "notes": ["HSE06's band edges were sought on its k-mesh, at points where the ground state's bands lie at or near their edges, and where its own levels pointed to a narrower gap. So a place that symmetry doesn't fix is usually taken from those bands, and is only rough.", "The change that spin–orbit coupling makes to the gap is from HSE06 made self-consistent with it.", "Coordinates of k are in the reciprocal axes of the conventional cell."], "values": {"band_gap_eV": 4.61, "gap_type": "indirect", "valence_top_at": "near k = (0.2, 0.2, 0)", "conduction_bottom_at": "zone-boundary point k = (0, 1, 0.5)", "least_direct_gap_eV": 4.72, "least_direct_gap_at": "Γ", "band_gap_with_spin_orbit_eV": 4.57, "least_direct_gap_with_spin_orbit_eV": 4.67}, "structure": {"cell": {"a": 11.768, "c": 11.804}, "sites": [["Cs", "6c", 0, 0, 0.3385], ["Sn", "3a", 0, 0, 0], ["I", "18f", 0.0227, 0.4065, 0.7766], ["O", "18f", 0.0348, 0.5738, 0.3598], ["O", "18f", 0.0557, 0.1544, 0.1094], ["O", "18f", 0.0594, 0.5375, 0.13]], "relaxed_in": "r²SCAN", "starting_structure": "a calculated one from the Materials Cloud three-dimensional crystals database, as copied in the data set Massive Atomic Diversity"}, "ground_state": {"method": "r²SCAN", "program": "dft", "energy_above_hull_meV_per_atom": 0, "band_gap_eV": 3.74, "band_gap_with_spin_orbit_eV": 3.69, "magnetic_order": "none"}, "notes_on_the_results": {"on_the_method": {"known_error": "In our tests on crystals other than halides to which it gave 4 to 6 eV, HSE06 missed 14 measured band gaps by 0.4 eV on average, nearly always too narrow, and 28 edges of absorption by as much, either way."}}, "run_times": {"this_property": ["HSE06 single point with band energies, 2 runs (27 atoms, 3×3×3 k-mesh): 50 s (bands at 5 k-points) and 95 s (bands at 2 k-points) on 16 vCPUs (AMD EPYC).", "HSE06+SOC single point with band energies (27 atoms, 3×3×3 k-mesh, bands at 2 k-points): 15 min on 8 vCPUs (AMD EPYC).", "Together these used 2.7 vCPU-hours."]}}